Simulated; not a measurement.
{"formula": "Si", "crystal": "Si", "space_group": "Fd-3m", "property": "how much a point defect lowers the lattice thermal conductivity", "of": {"defect": "Ru on Si's site", "site": "8a (0.125, 0.125, 0.125)", "charge": 0, "unpaired_electrons": 0, "guest's_distance_from_that_site_in_r²SCAN_Å": 0.0, "masses_amu": {"Ru": 101.1, "Si": 28.1}, "1e20_per_cm3_as_percent_of_the_atoms": 0.2}, "series": ["Defects on Si's site in Si, at a charge of 0, as scatterers of heat", "Ru on Si's site in Si, at each charge, as a scatterer of heat", "Ru on Si's site in different crystals, at a charge of 0, as a scatterer of heat"], "method": {"programs": "VASP 6.6.1 for the forces, phono3py 4.13 for three-phonon scattering and the Boltzmann equation, FourPhonon 1.3 for four-phonon scattering, and our own scripts for the sum over the three lowest branches, isotope scattering (by Tamura's formula), relaxations, force constants and T-matrix", "steps": ["The defect's spin and starting structure were taken from a separate search of ours in VASP, among several structures. By that search's energies in r²SCAN, set against HSE06's band edges, this is its stable charge for Fermi levels from 0 to 1.14 eV above the valence-band top, in a gap of 1.14 eV.", "It was relaxed in r²SCAN in supercells of 64 and 216 sites, and from r²SCAN's structure in HSE06 and in PBEsol in 64, each at that method's own lattice constants. Since one k-point can distort a defect in the small supercell, r²SCAN relaxed it there with 4 symmetric ones, and the force that one alone then leaves was taken out of the other two methods' relaxations. Its distances and stretching constants are given for the large supercell in r²SCAN, and for the small one in the other two.", "In each of those, force constants were calculated for the guest and its first neighbours, and for any far-moved or spin-bearing atoms and their neighbours, by moves of ±0.02 Å, with symmetry used for equivalent atoms. In r²SCAN's small supercell that was done for the nearest 17 atoms, out to about the second neighbours, and every method takes the outer ones' part from there. HSE06 and PBEsol take the change from the small supercell to the large one from r²SCAN. Further out, to about 11 Å, the change in the force constants comes from the defect's strain and the pure crystal's third-order constants.", "Each phonon's rate of scattering is the T-matrix's, which holds to all orders for one defect in an endless crystal (after Mingo and others, 2010). It's averaged over the defect's orientations, multiplied by the concentration, and added to the phonon's other rates. A rate that is given for a frequency is a weighted mean over the phonons within about 12% of it, each scaled to it as the fourth power (or within about 20% and as the square, for the pure crystal's). So near a sharp resonance it can be far from the rate at that very frequency. Mass and bonds interfere, so their separate parts don't add up to the whole. A resonance here is a frequency at which one scattering channel's phase shift rises through an odd multiple of π/2, where that channel scatters as strongly as it can. It may be sharp or very broad, and is counted only if the shift goes on by at least 0.1π before it falls back. The shifts are found with the crystal's spectrum smoothed over about 0.2% of its highest frequency, so a resonance that needs a sharper feature of that spectrum, such as a flat band's edge, isn't counted. In 200 tests on coarser grids of frequencies and wavevectors, 96% gave the same result within 3%. In the others the lowest resonance moved by up to 60%, or was found on only one grid.", "The pure crystal was relaxed in each method, at 0 K and with no thermal expansion. HSE06's was relaxed in r²SCAN with the hybrid's change in the forces and stress added, as found in a supercell of 64 atoms.", "Its harmonic force constants come from moving each atom by ±0.02 Å, in r²SCAN in a supercell of 216 atoms. HSE06's and PBEsol's are those, plus the method's own difference from r²SCAN in 64 atoms. Each supercell has one k-point, away from Γ, and a cutoff of 420 eV.", "Its third- and fourth-order constants were fitted to the forces in small, randomly shaken supercells, in r²SCAN and in PBEsol. HSE06 has no fit of its own. It takes r²SCAN's, with the third order multiplied by 1.02, the ratio of the two methods' cubic forces in one shaken supercell.", "The conductivity is the lattice's alone, with three-phonon, four-phonon and natural isotope scattering, and is a mean over directions unless one is named. Relaxation times were summed over a mesh of 29,791 wavevectors, except in the three lowest branches, which our own script summed over 6,000 distinct ones that crowd towards Γ. There the three- and four-phonon rates are interpolated, with the three-phonon ones near Γ calculated on meshes two and four times as fine. For longer waves than were calculated, both are taken to fall as the square of the frequency. What the full solution of the Boltzmann equation adds to the relaxation times' result was taken from a mesh of 9,261 wavevectors, and the tunnelling between branches was added."], "known_error": "This method missed our pass mark against measurements at 300 K. For 11 impurities that give few free carriers, r²SCAN's added thermal resistivity is typically off by a factor of 1.6, either way, where the mark was 1.5. The worst three are off by 2.5 to 3, and the conductivity itself typically by 22%. Of 21 pairs of their samples that differ clearly, 15 are in the right order. A twelfth impurity gave no result. The change in the force constants is cut off beyond the nearest atoms, in every method alike. Against r²SCAN's own forces for a frozen sound wave, on ten dopants, that put the bonds' part of the scattering off by about 10% in the middle of the acoustic band, and by a typical factor of 1.5 (2.7 at worst) at the lowest frequencies tested, either way. Against published calculations of 12 defects, r²SCAN's added resistivity is within 40% for nine. For three shallow dopants it's about two to four times smaller than theirs, which we haven't explained."}, "results": {"r²SCAN": {"mean_conductivity_at_300_K_W_per_m_K": {"pure": 159, "1e17 per cm³": 158, "1e18 per cm³": 154, "1e19 per cm³": 131, "1e20 per cm³": 75.3, "1e21 per cm³": 25.0}, "defects_per_cm3_that_lower_it_by": {"a tenth": 4.2e+18, "half": 8.6e+19}, "with_1e20_defects_per_cm3": {"fall_at_300_K_percent": 53, "added_thermal_resistivity_at_300_K_m_K_per_kW": 7.0, "conductivity_at_300_K_with_part_of_the_scattering_W_per_m_K": {"the change of mass alone": 79.5, "the change of the bonds alone": 127}, "other_conductivities_W_per_m_K": {"at 200 K": {"pure": 285, "with_defects": 107}, "at 400 K": {"pure": 110, "with_defects": 59.8}, "at 600 K": {"pure": 67.1, "with_defects": 42.4}, "with boundaries that limit free paths to 20 nm, at 300 K": {"pure": 17.9, "with_defects": 13.6}, "with boundaries that limit free paths to 100 nm, at 300 K": {"pure": 46.2, "with_defects": 26.4}, "with boundaries that limit free paths to 1000 nm, at 300 K": {"pure": 95.0, "with_defects": 41.7}}, "below_which_half_of_the_heat_is_carried_by_relaxation_times_at_300_K": {"frequency_THz": {"pure": 3.1}, "free_path_nm": {"pure": 370}}, "mean_scattering_rates_of_phonons_at_300_K_per_ns": {"1 THz": {"by_the_defects": 0.23, "by_their_mass_alone": 0.2, "by_their_bonds_alone": 0.016, "in_the_pure_crystal": 0.95}, "1.5 THz": {"by_the_defects": 1.6, "by_their_mass_alone": 1.3, "by_their_bonds_alone": 0.083, "in_the_pure_crystal": 2.5}, "2 THz": {"by_the_defects": 9.2, "by_their_mass_alone": 6.6, "by_their_bonds_alone": 0.27, "in_the_pure_crystal": 5.5}, "3 THz": {"by_the_defects": 300, "by_their_mass_alone": 190, "by_their_bonds_alone": 2.5, "in_the_pure_crystal": 14}, "4 THz": {"by_the_defects": 94, "by_their_mass_alone": 94, "by_their_bonds_alone": 48, "in_the_pure_crystal": 41}, "6 THz": {"by_the_defects": 84, "by_their_mass_alone": 55, "by_their_bonds_alone": 59, "in_the_pure_crystal": 53}}}, "lowest_resonance": {"frequency_THz": 2.9}, "the_guest's_neighbours": [{"to": "4 Si", "distance_Å": 2.32, "stretching_constant_eV_per_Å2": 10.1}], "Si's_neighbours_in_the_pure_crystal": [{"to": "4 Si", "distance_Å": 2.36, "stretching_constant_eV_per_Å2": 7.8}], "principal_stiffnesses_against_moving_that_atom_alone_eV_per_Å2": {"Ru": [17.5, 17.5, 17.5], "Si in the pure crystal": [13.8, 13.8, 13.8]}}, "HSE06": {"mean_conductivity_at_300_K_W_per_m_K": {"pure": 167, "1e17 per cm³": 167, "1e18 per cm³": 162, "1e19 per cm³": 137, "1e20 per cm³": 78.4, "1e21 per cm³": 26.0}, "defects_per_cm3_that_lower_it_by": {"a tenth": 4e+18, "half": 8.4e+19}, "with_1e20_defects_per_cm3": {"fall_at_300_K_percent": 53, "added_thermal_resistivity_at_300_K_m_K_per_kW": 6.8, "conductivity_at_300_K_with_part_of_the_scattering_W_per_m_K": {"the change of mass alone": 83.2, "the change of the bonds alone": 133}, "other_conductivities_W_per_m_K": {"at 200 K": {"pure": 302, "with_defects": 111}, "at 400 K": {"pure": 116, "with_defects": 62.4}, "at 600 K": {"pure": 70.9, "with_defects": 44.4}, "with boundaries that limit free paths to 20 nm, at 300 K": {"pure": 18.1, "with_defects": 13.7}, "with boundaries that limit free paths to 100 nm, at 300 K": {"pure": 46.6, "with_defects": 26.7}, "with boundaries that limit free paths to 1000 nm, at 300 K": {"pure": 97.0, "with_defects": 42.3}}, "below_which_half_of_the_heat_is_carried_by_relaxation_times_at_300_K": {"frequency_THz": {"pure": 3.0}, "free_path_nm": {"pure": 440}}, "mean_scattering_rates_of_phonons_at_300_K_per_ns": {"1 THz": {"by_the_defects": 0.23, "by_their_mass_alone": 0.2, "by_their_bonds_alone": 0.016, "in_the_pure_crystal": 0.88}, "1.5 THz": {"by_the_defects": 1.6, "by_their_mass_alone": 1.3, "by_their_bonds_alone": 0.085, "in_the_pure_crystal": 2.3}, "2 THz": {"by_the_defects": 9.8, "by_their_mass_alone": 6.4, "by_their_bonds_alone": 0.29, "in_the_pure_crystal": 5.0}, "3 THz": {"by_the_defects": 280, "by_their_mass_alone": 190, "by_their_bonds_alone": 2.9, "in_the_pure_crystal": 13}, "4 THz": {"by_the_defects": 93, "by_their_mass_alone": 93, "by_their_bonds_alone": 62, "in_the_pure_crystal": 39}, "6 THz": {"by_the_defects": 85, "by_their_mass_alone": 54, "by_their_bonds_alone": 61, "in_the_pure_crystal": 56}}}, "lowest_resonance": {"frequency_THz": 2.9}, "the_guest's_neighbours": [{"to": "4 Si", "distance_Å": 2.32, "stretching_constant_eV_per_Å2": 10.1}], "Si's_neighbours_in_the_pure_crystal": [{"to": "4 Si", "distance_Å": 2.35, "stretching_constant_eV_per_Å2": 8.1}], "principal_stiffnesses_against_moving_that_atom_alone_eV_per_Å2": {"Ru": [17.3, 17.3, 17.3], "Si in the pure crystal": [14.3, 14.3, 14.3]}}, "PBEsol": {"mean_conductivity_at_300_K_W_per_m_K": {"pure": 127, "1e17 per cm³": 127, "1e18 per cm³": 124, "1e19 per cm³": 106, "1e20 per cm³": 64.1, "1e21 per cm³": 22.5}, "defects_per_cm3_that_lower_it_by": {"a tenth": 4.7e+18, "half": 1e+20}, "with_1e20_defects_per_cm3": {"fall_at_300_K_percent": 50, "added_thermal_resistivity_at_300_K_m_K_per_kW": 7.8, "conductivity_at_300_K_with_part_of_the_scattering_W_per_m_K": {"the change of mass alone": 67.9, "the change of the bonds alone": 103}, "other_conductivities_W_per_m_K": {"at 200 K": {"pure": 231, "with_defects": 92.0}, "at 400 K": {"pure": 87.3, "with_defects": 50.0}, "at 600 K": {"pure": 52.9, "with_defects": 35.0}, "with boundaries that limit free paths to 20 nm, at 300 K": {"pure": 15.3, "with_defects": 11.9}, "with boundaries that limit free paths to 100 nm, at 300 K": {"pure": 36.2, "with_defects": 22.2}, "with boundaries that limit free paths to 1000 nm, at 300 K": {"pure": 73.1, "with_defects": 35.0}}, "below_which_half_of_the_heat_is_carried_by_relaxation_times_at_300_K": {"frequency_THz": {"pure": 2.6}, "free_path_nm": {"pure": 540}}, "mean_scattering_rates_of_phonons_at_300_K_per_ns": {"1 THz": {"by_the_defects": 0.31, "by_their_mass_alone": 0.26, "by_their_bonds_alone": 0.03, "in_the_pure_crystal": 1.1}, "1.5 THz": {"by_the_defects": 2.4, "by_their_mass_alone": 1.8, "by_their_bonds_alone": 0.16, "in_the_pure_crystal": 2.8}, "2 THz": {"by_the_defects": 19, "by_their_mass_alone": 10, "by_their_bonds_alone": 0.55, "in_the_pure_crystal": 6.3}, "3 THz": {"by_the_defects": 99, "by_their_mass_alone": 170, "by_their_bonds_alone": 19, "in_the_pure_crystal": 21}, "4 THz": {"by_the_defects": 76, "by_their_mass_alone": 54, "by_their_bonds_alone": 79, "in_the_pure_crystal": 66}, "6 THz": {"by_the_defects": 77, "by_their_mass_alone": 45, "by_their_bonds_alone": 66, "in_the_pure_crystal": 84}}}, "lowest_resonance": {"frequency_THz": 2.6}, "the_guest's_neighbours": [{"to": "4 Si", "distance_Å": 2.3, "stretching_constant_eV_per_Å2": 10.3}], "Si's_neighbours_in_the_pure_crystal": [{"to": "4 Si", "distance_Å": 2.35, "stretching_constant_eV_per_Å2": 7.7}], "principal_stiffnesses_against_moving_that_atom_alone_eV_per_Å2": {"Ru": [17.3, 17.3, 17.3], "Si in the pure crystal": [13.1, 13.1, 13.1]}}}, "agreement": "At 300 K, 1e20 of these defects per cm³ lower the mean conductivity by 53% in r²SCAN, 53% in HSE06 and 50% in PBEsol. So the methods agree closely on the added resistivity, whose largest value is 1.14 times the smallest. Beside that of the Si that it replaces, the guest's mean stiffness is 27% higher in r²SCAN, 22% higher in HSE06 and 32% higher in PBEsol. In every method the change of mass alone scatters more than that of the bonds. The lowest resonance is at 2.9 THz in r²SCAN, 2.9 THz in HSE06 and 2.6 THz in PBEsol.", "structure": {"host": {"cell_in_Å": {"r²SCAN": {"a": 5.44}, "HSE06": {"a": 5.432}, "PBEsol": {"a": 5.436}}, "sites_in_r²SCAN": [["Si", "8a", 0.125, 0.125, 0.125]], "origin_choice": 2, "starting_structure": "a measured one from the Crystallography Open Database"}, "the_guest's_place_in_r²SCAN_as_fractions_of_the_cell": [0.125, 0.125, 0.125], "nearby_atoms_in_r²SCAN_in_Å_from_the_guest_with_x_along_a_and_y_in_the_plane_of_a_and_b": [["Ru", 0.0, 0.0, 0.0], ["Si", 1.34, -1.34, 1.34], ["Si", 1.34, 1.34, -1.34], ["Si", -1.34, 1.34, 1.34], ["Si", -1.34, -1.34, -1.34], ["Si", 0.01, 2.71, 2.71], ["Si", 0.01, -2.71, -2.71], ["Si", -2.71, -2.71, 0.01], ["Si", -2.71, -0.01, 2.71], ["Si", 2.71, 2.71, 0.01], ["Si", 2.71, -0.01, -2.71], ["Si", -0.01, 2.71, -2.71], ["Si", -2.71, 0.01, -2.71], ["Si", -2.71, 2.71, -0.01], ["Si", -0.01, -2.71, 2.71], ["Si", 2.71, -2.71, -0.01], ["Si", 2.71, 0.01, 2.71]]}, "notes": {"on all the methods": ["These values are for this defect alone, spread at random, with no clusters or precipitates. The higher concentrations may be far more than the crystal can dissolve.", "Spin–orbit coupling is left out.", "In r²SCAN, the added resistivity at 1e20 per cm³ changes by 2.3% without the finest mesh of wavevectors, by relaxation times, and by 0.45% if the second neighbours' own force constants come from the strain alone.", "In the small supercell, one k-point leaves a force of up to 0.13 eV/Å in r²SCAN on the structure that was relaxed with several. So the defect feels its periodic images strongly there, and the other methods' differences from r²SCAN are less sure.", "The pure crystal's own force constants and scattering rates were calculated once beforehand, in 83 core-hours, which the runs below leave out."], "on r²SCAN": ["Left free, it lost some of the symmetry of r²SCAN's structure in the small supercell, but gained under 1 meV by that. The single k-point lacks that symmetry too and is the likely cause, so it was relaxed again with the symmetry held, and that is the structure used."]}, "run_times": ["r²SCAN relaxation in VASP, 3 runs (64 to 216 atoms): 269 to 901 s each on 32 vCPUs (AMD EPYC, Intel Xeon).", "r²SCAN relaxation in VASP (64 atoms): 179 s on 16 vCPUs (Intel Xeon).", "r²SCAN force constants in VASP (64 atoms): 467 s on 16 vCPUs (AMD EPYC).", "the change in the force constants, and the supercell's stability, 4 runs: 1 to 2 s each on 4 vCPUs (AMD EPYC, Intel Xeon).", "r²SCAN force constants in VASP, 2 runs (216 atoms): 826 to 1,055 s each on 32 vCPUs (AMD EPYC, Intel Xeon).", "the change in the force constants, matched between the supercells, 3 runs: 1 to 2 s each on 4 vCPUs (Intel Xeon).", "the T-matrix, and the Boltzmann equation in phono3py, 3 runs: 374 to 581 s each on 16 vCPUs (AMD EPYC).", "the scattering's phase shifts, for any resonances, 3 runs: 68 to 77 s each on 16 vCPUs (Intel Xeon).", "HSE06 relaxation in VASP (64 atoms): 185 s on 16 vCPUs (Intel Xeon).", "HSE06 force constants in VASP (64 atoms): 793 s on 16 vCPUs (AMD EPYC).", "PBEsol relaxation in VASP (64 atoms): 46 s on 16 vCPUs (Intel Xeon).", "PBEsol force constants in VASP (64 atoms): 199 s on 16 vCPUs (AMD EPYC)."]}